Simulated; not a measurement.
{"formula": "EuNpO4", "space_group": "R-3m", "property": "plasma frequency and Fermi velocity", "method": {"name": "r²SCAN+U (U = 1 eV on Np)", "program": "The DFT code and BoltzTraP2 26.3.1", "known_error": "In our tests on 28 metals, its plasma frequencies missed the measured ones by 13% in the median and were mostly too high, most of all in the magnets Fe and FeSn, at 1.7 and 2.6 times the measured."}, "notes": ["BoltzTraP2 interpolated the bands from 6014 irreducible k-points. The sums over the Fermi surface are at 300 K, without spin–orbit coupling, averaged over magnetic domains. The plasma frequency is Drude's, unscreened. All electrons are taken to have one mean free path λ, which isn't calculated. Correlations that make electrons heavier are left out.", "In reality an actinide's 5f bands are much changed by spin–orbit coupling and by correlation, which are left out, so these figures are only a rough guide wherever those bands reach the Fermi level.", "These figures depend on the U, and this method can leave a real Mott insulator metallic.", "These are the figures of the magnetic order that is given, and can change much with that order.", "The remaining notes are on the crystal's structure and ground state.", "r²SCAN can make the volume of a compound of divalent Eu 5% too small. It also binds trivalent Eu too weakly, by about 0.6 eV for each Eu atom beyond its usual error, in our test against measurement.", "The ground state's moments on neptunium are the spins alone, without the orbital moments that spin–orbit coupling brings. The real moments on neptunium, and their order, may be quite different, or they may vanish.", "An order of f orbitals can distort a crystal far more here than it really does.", "r²SCAN+U can choose the wrong magnetic order, or give one to a crystal that really has none."], "caution": "Some of these results are doubtful; see the notes after them.", "values": {"plasma_frequency_eV": 0.55, "rms_fermi_velocity_1e5_m_per_s": 0.81, "resistivity_times_mean_free_path_1e-16_ohm_m2": 171, "lowest_plasma_frequency_eV": 0.26, "highest_plasma_frequency_eV": 0.65, "resistivity_times_mean_free_path_along_best_axis_1e-16_ohm_m2": 127, "resistivity_times_mean_free_path_along_worst_axis_1e-16_ohm_m2": 534, "spin_polarisation_of_current_percent": 100}, "structure": {"cell": {"a": 3.9, "c": 17.916}, "sites": [["Eu", "3a", 0, 0, 0], ["Np", "3b", 0, 0, 0.5], ["O", "6c", 0, 0, 0.1328], ["O", "6c", 0, 0, 0.3831]], "relaxed_in": "r²SCAN+U (U = 1 eV on Np)", "starting_structure": "a calculated one, made by putting other elements into a structure from the Materials Project or the Crystallography Open Database and relaxing it with the learned potential PET-OMat"}, "ground_state": {"method": "r²SCAN+U", "program": "dft", "energy_above_hull_meV_per_atom": 0, "magnetic_order": "ferromagnetic"}, "notes_on_the_results": {"notes": ["The plasma frequency is 0.65 eV in the ab plane and 0.26 along c, with a root mean square of 0.55.", "The resistivity times λ is 127 × 10⁻¹⁶ Ω m² in the ab plane and 534 along c, with a harmonic mean of 171.", "The mean plasma frequency is 0.55 eV for the majority spin and 0.00 eV for the minority spin, which add in squares. In these sums the two spins have 0.23 and 0.00 states per eV and atom. With one relaxation time, the current's spin polarisation is 100%, in favour of the majority spin.", "r²SCAN+U puts europium's filled 4f states too high, so the real crystal may be a semiconductor, with no Fermi surface.", "In this method it has few carriers, whose number rests on a slight overlap of the bands, so these figures are only rough.", "The remaining notes are on the crystal's structure and ground state.", "Its Eu has a moment of about 6 μB, which marks it as trivalent, or nearly so. The real trivalent ion has no moment in its ground state, since its orbital moment, which is left out here, cancels its spin. r²SCAN+U also puts its one empty majority-spin 4f level at or just above the Fermi level, which closes any real gap or makes it far too narrow.", "The gap depends on the magnetic order: on the k-points of the final runs in r²SCAN+U, an order with opposed spins at +4.3 meV per Eu or Np atom has a gap of about 0.3 eV, where the given order has none.", "An order of the f orbitals strains the crystal by up to 1.4% and shifts atoms by up to 0.02 Å, which is averaged out in the structure that is given.", "r²SCAN puts europium's filled 4f states too high, which often closes a gap, and then makes its magnetic order unreliable. In that functional the crystal's electrons nearly fill whole bands, so the real one may well be a semiconductor.", "Spin–orbit coupling takes the ground state's density of states at the Fermi level from 0.21 to 0.26 per eV per atom."]}, "run_times": {"this_property": ["r²SCAN+U single point with band energies, 15 runs (6 atoms, 1,280 k-points, spin-polarised): from 45 s (bands at 320 k-points) to 2.2 min (bands at 859 k-points) on 16 vCPUs, summing to 18 min.", "BoltzTraP2, band interpolation and Boltzmann transport, 3 runs (6 atoms, 2 bands): from 3 s (277 irreducible k-points) to 20 s (1,957 irreducible k-points) on 4 vCPUs (AMD EPYC), summing to 27 s.", "BoltzTraP2, band interpolation and Boltzmann transport (6 atoms, 2 bands, 6,014 irreducible k-points): 83 s on 32 vCPUs (Intel Xeon).", "Together these used 5.7 vCPU-hours."]}}